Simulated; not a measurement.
{"formula": "BaSr3Ag", "space_group": "Pm-3m", "property": "plasma frequency and Fermi velocity", "method": {"name": "r²SCAN", "program": "The DFT code and BoltzTraP2 26.3.1", "known_error": "In our tests on 28 metals, its plasma frequencies missed the measured ones by 13% in the median and were mostly too high, most of all in the magnets Fe and FeSn, at 1.7 and 2.6 times the measured."}, "notes": ["BoltzTraP2 interpolated the bands from 110 irreducible k-points. The sums over the Fermi surface are at 300 K, without spin–orbit coupling. The plasma frequency is Drude's, unscreened. All electrons are taken to have one mean free path λ, which isn't calculated. Correlations that make electrons heavier are left out.", "These are the figures of the magnetic order that is given, and can change much with that order."], "caution": "The crystal's structure or ground state is in some doubt; see the notes after the results.", "values": {"plasma_frequency_eV": 2.58, "rms_fermi_velocity_1e5_m_per_s": 4.08, "resistivity_times_mean_free_path_1e-16_ohm_m2": 32.3, "spin_polarisation_of_current_percent": 10}, "structure": {"cell": {"a": 6.351}, "sites": [["Ba", "1a", 0, 0, 0], ["Sr", "3c", 0, 0.5, 0.5], ["Ag", "1b", 0.5, 0.5, 0.5]], "relaxed_in": "r²SCAN", "starting_structure": "a calculated one from the Alexandria database"}, "ground_state": {"method": "r²SCAN", "program": "dft", "energy_above_hull_meV_per_atom": 30, "magnetic_order": "ferromagnetic"}, "notes_on_the_results": {"notes": ["The mean plasma frequency is 1.92 eV for the spin of the positive moments and 1.73 eV for the spin of the negative moments, which add in squares. In these sums the two spins have 0.36 and 0.42 states per eV and atom, with root-mean-square velocities of 4.47 and 3.72 × 10⁵ m/s. With one relaxation time, the current's spin polarisation is 10%, in favour of the spin of the positive moments.", "The remaining notes are on the crystal's structure and ground state.", "Another structure of this formula, one from Alexandria in space group Cm, lies 17 meV per atom below the crystal.", "DFT often gives a metal weak moments that the real one lacks, so this one's may not be real."]}, "run_times": {"this_property": ["r²SCAN single point with band energies, 2 runs (5 atoms, 500 k-points, spin-polarised): 83 s (bands at 28 k-points) and 91 s (bands at 44 k-points) on 4 vCPUs (Intel Xeon).", "r²SCAN single point with band energies, 3 runs (5 atoms, 500 k-points, spin-polarised): from 13 s (bands at 320 k-points) to 15 s (bands at 110 k-points) on 16 vCPUs, summing to 41 s.", "BoltzTraP2, band interpolation and Boltzmann transport, 3 runs (5 atoms, 13 bands): from 4 s (44 irreducible k-points) to 6 s (110 irreducible k-points) on 4 vCPUs (AMD EPYC), summing to 15 s.", "Together these used 24 vCPU-minutes."]}}